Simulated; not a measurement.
{"formula": "Y2O3", "space_group": "Ia-3", "property": "a dopant's or impurity's charge states, levels and formation energy", "of": {"defect": "interstitial Fe"}, "series": ["Guests between the atoms in Y2O3 (Ia-3)", "Fe between the atoms in different crystals"], "results": {"r²SCAN": {"method": {"name": "r²SCAN supercell at one k-point, searched from several starting structures in PBEsol, corrected for its size, and set against HSE06's band edges", "program": "VASP 6.6.1 for the supercells and the alignment of the band edges, and our DFT code for the host's permittivities, gap in HSE06 and competing phases, with our own scripts for the search, the relaxations and the size correction", "known_error": "As it's run here, against 10 measured levels of interstitials (all in Si or Ge), this method was 0.08 eV off on average, or 7% of the gap (18% at worst), where guessing mid-gap is 27% off. Any that it didn't find in the gap (2) count as at its edge. That passed our mark. The tests of the method as it's run here weren't blind: the calculation, and our rules for which values count, were refined after results on those cases had been seen, though nothing was fitted to them. Formation energies were checked only for 8 interstitial 3d metals in Si, and were 0.43 eV (16%) from measured ones on average, and mostly too low.", "formation_energies": "They are VASP's, all lowered by 0.06 eV, which is our DFT code's difference from it on single points at a charge of +2, each with its own elements. That is because VASP's PAW files here are lighter. At a charge of +5 the shifted energy still lies about 0.31 eV above our DFT code's."}, "values": {"host_band_gap_in_HSE06_eV": 5.65, "stable_charges": [5, 4, 3, 2, 1, 0, -1, -3], "further_charges_may_be_stable": true, "transition_levels": [{"charges": "+5/+4", "above_valence_band_eV": 0.17, "below_conduction_band_eV": 5.48}, {"charges": "+4/+3", "above_valence_band_eV": 0.33, "below_conduction_band_eV": 5.33}, {"charges": "+3/+2", "above_valence_band_eV": 2.06, "below_conduction_band_eV": 3.59}, {"charges": "+2/+1", "above_valence_band_eV": 2.88, "below_conduction_band_eV": 2.78}, {"charges": "+1/0", "above_valence_band_eV": 4.53, "below_conduction_band_eV": 1.12}, {"charges": "0/-1", "above_valence_band_eV": 5.25, "below_conduction_band_eV": 0.41}, {"charges": "-1/-3", "above_valence_band_eV": 5.65, "below_conduction_band_eV": 0.0}], "formation_energy_with_fermi_level_at_valence_band_top_eV": {"+5": -5.54, "+4": -5.37, "+3": -5.04, "+2": -2.98, "+1": -0.1, "0": 4.43, "-1": 9.67, "-2": 15.34, "-3": 20.98, "-4": 26.93}, "formation_energy_with_fermi_level_in_mid_gap_eV": 2.67, "growth_for_these_energies": {"favours_the_defect": "most", "chemical_potentials_from_elements_at_0_K_eV": {"Fe": 0.0}, "in_equilibrium_with": ["elemental Fe"]}, "unpaired_electrons": {"+5": 3, "+4": null, "+3": 5, "+2": 4, "+1": 3, "0": 2, "-1": 1, "-3": null}}, "bader_charges": {"method": "Bader's partition of r²SCAN's density in our DFT code, on VASP's structures and spins, in units of e. They are usually much smaller than formal charges.", "doubt": "For this defect, or for many in silicon, our DFT code warned of the partition, or left some electrons in basins without a nucleus. So all these charges may be far off.", "by_the_cell's_charge": {"+5": {"guest": 1.87, "nearest_neighbours": [{"element": "O", "count": 6, "mean_charge": -1.22, "in_the_perfect_crystal": -1.47}]}, "+4": {"guest": 1.66, "nearest_neighbours": [{"element": "O", "count": 6, "mean_charge": -1.29, "in_the_perfect_crystal": -1.47}]}, "+3": {"guest": 1.58, "nearest_neighbours": [{"element": "O", "count": 4, "mean_charge": -1.36, "in_the_perfect_crystal": -1.47}]}, "+2": {"guest": 1.25, "nearest_neighbours": [{"element": "O", "count": 6, "mean_charge": -1.44, "in_the_perfect_crystal": -1.47}]}, "+1": {"guest": 0.79, "nearest_neighbours": [{"element": "O", "count": 6, "mean_charge": -1.45, "in_the_perfect_crystal": -1.47}]}, "0": {"guest": 0.32, "nearest_neighbours": [{"element": "Y", "count": 6, "mean_charge": 2.14, "in_the_perfect_crystal": 2.21}, {"element": "O", "count": 6, "mean_charge": -1.45, "in_the_perfect_crystal": -1.47}]}, "−1": {"guest": -0.19, "nearest_neighbours": [{"element": "O", "count": 2, "mean_charge": -1.41, "in_the_perfect_crystal": -1.47}]}, "−3": {"guest": -0.55, "nearest_neighbours": [{"element": "O", "count": 2, "mean_charge": -1.41, "in_the_perfect_crystal": -1.47}]}}}, "second_code": {"method": "Our DFT code repeated the stable states in r²SCAN as single points on VASP's structures and spins, with its own PAW files and its own energies of the elements. It then searched each for a lower electronic state, with the spin free and the atoms held. The structures, the band edges, any change in a larger supercell and any hydrogen-like estimate are taken from the first calculation, so those aren't checked.", "levels_above_valence_band": {"(+5/+4)": {"VASP_eV": 0.17, "dft_eV": 0.26, "difference_as_percent_of_the_gap": 1.7}, "(+4/+3)": {"VASP_eV": 0.33, "dft_eV": 0.47, "difference_as_percent_of_the_gap": 2.6}, "(+3/+2)": {"VASP_eV": 2.06, "dft_eV": 2.14, "difference_as_percent_of_the_gap": 1.3}, "(+2/+1)": {"VASP_eV": 2.88, "dft_eV": 2.9, "difference_as_percent_of_the_gap": 0.3}, "(+1/0)": {"VASP_eV": 4.53, "dft_eV": 4.55, "difference_as_percent_of_the_gap": 0.3}, "(0/−1)": {"VASP_eV": 5.25, "dft_eV": 5.22, "difference_as_percent_of_the_gap": -0.5}, "(−1/−3)": {"VASP_eV": 5.65, "dft_eV": 5.65, "difference_as_percent_of_the_gap": -0.1}}, "formation_energy_from_the_elements_in_mid_gap": {"VASP_eV": 2.74, "dft_eV": 2.67, "difference_as_percent": -2.3}, "search_by_charge": {"+5": "It found no state more than 0.05 eV lower.", "+4": "It found no state more than 0.05 eV lower.", "+3": "It found no state more than 0.05 eV lower.", "+2": "It found no state more than 0.05 eV lower.", "+1": "It found no state more than 0.05 eV lower.", "0": "It found no state more than 0.05 eV lower.", "−1": "It found no state more than 0.05 eV lower.", "−3": "It found no state more than 0.05 eV lower."}}, "g0w0": {"method": "Our DFT code ran G₀W₀ from r²SCAN, without spin–orbit coupling, on the host's own cell, with a k-mesh of 2×2×2, and on the defect's closed shells, with the supercell's 80 sites and one k-point. A closed shell's quasiparticle gives the level with the atoms held, and our own code corrects that for the cell's size, taking its charge as a point. VASP's energy of the relaxation that follows is added where an electron leaves, and subtracted where one arrives. A level that takes several electrons at once is the mean of its steps. These levels weren't converged in the cell's size or checked against measurements, and a d or f level can depend strongly on the functional from which G₀W₀ starts.", "host's_gap_eV": 6.19, "levels": {"(−1/−3)": {"r²SCAN's_level_as_percent_of_HSE06's_gap": 100, "G₀W₀'s_level_above_its_valence_band_eV": 6.02, "as_percent_of_its_gap": 97, "steps": [{"from_charge": -2, "to_charge": -1, "G₀W₀'s_level_with_the_atoms_held_eV": 5.15, "r²SCAN's_relaxation_energy_eV": 0.77}, {"from_charge": -2, "to_charge": -3, "G₀W₀'s_level_with_the_atoms_held_eV": 7.05, "r²SCAN's_relaxation_energy_eV": 0.91}]}}}}, "HSE06": {"method": {"name": "HSE06 supercell at one k-point, with the atoms relaxed from where r²SCAN left them after a search in PBEsol, and also from where the other hybrid did, and corrected for its size", "program": "Our DFT code, after the semilocal runs in VASP 6.6.1, with our own scripts for the search, the relaxations and the size correction", "known_error": "As it's run here, against 9 measured levels of interstitials (all in Si or Ge), this method was 0.13 eV off on average, or 12% of the gap (28% at worst), where guessing mid-gap is 26% off. Any that it didn't find in the gap (2) count as at its edge. That missed our pass mark, since it lacked over a fifth of the levels. It gave no value for 1 more. The tests of the method as it's run here weren't blind: the calculation, and our rules for which values count, were refined after results on those cases had been seen, though nothing was fitted to them."}, "values": {"host_band_gap_eV": 5.65, "stable_charges": [3, 2, 1, 0, -1, -2], "transition_levels": [{"charges": "+3/+2", "above_valence_band_eV": 1.89, "below_conduction_band_eV": 3.77}, {"charges": "+2/+1", "above_valence_band_eV": 3.13, "below_conduction_band_eV": 2.52}, {"charges": "+1/0", "above_valence_band_eV": 4.92, "below_conduction_band_eV": 0.74}, {"charges": "0/-1", "above_valence_band_eV": 5.37, "below_conduction_band_eV": 0.28}, {"charges": "-1/-2", "above_valence_band_eV": 5.64, "below_conduction_band_eV": 0.01}]}}, "DD-RSH-CAM": {"method": {"name": "DD-RSH-CAM supercell at one k-point, with the atoms relaxed from where r²SCAN left them after a search in PBEsol, and also from where the other hybrid did, and corrected for its size", "program": "Our DFT code, after the semilocal runs in VASP 6.6.1, with our own scripts for the search, the relaxations and the size correction", "known_error": "As it's run here, against 9 measured levels of interstitials (all in Si or Ge), this method was 0.23 eV off on average, or 20% of the gap (54% at worst), and mostly too high, where guessing mid-gap is 26% off. Any that it didn't find in the gap (2) count as at its edge. That missed our pass mark, since it lacked over a fifth of the levels. It gave no value for 1 more. The tests of the method as it's run here weren't blind: the calculation, and our rules for which values count, were refined after results on those cases had been seen, though nothing was fitted to them."}, "values": {"host_band_gap_eV": 7.08, "stable_charges": [5, 3, 2, 1, 0, -1, -3, -4], "transition_levels": [{"charges": "+5/+3", "above_valence_band_eV": 0.38, "below_conduction_band_eV": 6.7}, {"charges": "+3/+2", "above_valence_band_eV": 3.18, "below_conduction_band_eV": 3.9}, {"charges": "+2/+1", "above_valence_band_eV": 5.12, "below_conduction_band_eV": 1.96}, {"charges": "+1/0", "above_valence_band_eV": 6.14, "below_conduction_band_eV": 0.94}, {"charges": "0/-1", "above_valence_band_eV": 6.66, "below_conduction_band_eV": 0.43}, {"charges": "-1/-3", "above_valence_band_eV": 6.9, "below_conduction_band_eV": 0.18}, {"charges": "-3/-4", "above_valence_band_eV": 6.98, "below_conduction_band_eV": 0.1}], "capture_of_a_carrier": {"charge_before": 3, "captures": "electron", "zero_phonon_line_eV": 3.9, "relaxation_energy_eV": 1.47, "mean_phonon_energy_meV": null, "huang_rhys_factor": null, "classical_barrier_to_nonradiative_capture_eV": null, "emission_peak_if_radiative_eV": 2.44, "emission_width_at_300_K_eV": 0.82}}}}, "formation_energy_from_the_elements_in_mid_gap": {"about": "The guest comes from its element at 0 K, and any atom that it replaces returns to its own, so no compound limits their chemical potentials. The Fermi level is in the middle of HSE06's gap, and each method has its own lowest charge there. The elements have r²SCAN's structures and magnetic orders in each method, but for weak moments and moves worth under 0.05 eV, and any change that r²SCAN found in a larger supercell is added in each. Unless it's noted otherwise, the r²SCAN and rev-vdW-DF2 values are VASP's, shifted by our DFT code's difference from it on single points in r²SCAN. The HSE06 value comes from the same code and supercells as its levels, with no dispersion forces. The rev-vdW-DF2 value comes from single points in VASP on r²SCAN's structures and spins, at each charge within 0.5 eV of the lowest in r²SCAN. HSE06's and rev-vdW-DF2's formation energies haven't been checked against measurements. The charge in mid-gap is +2 in r²SCAN, +2 in HSE06, +1 in rev-vdW-DF2. HSE06's value rests on elemental Fe, and a hybrid is poorly suited to a magnetic metal.", "r²SCAN": {"program": "VASP, shifted towards our DFT code", "charge": 2, "energy_eV": 2.67}, "HSE06": {"program": "our DFT code", "charge": 2, "energy_eV": 1.85, "by_charge_with_fermi_level_at_valence_band_top_eV": {"+3": -5.7, "+2": -3.81, "+1": -0.68, "0": 4.24, "−1": 9.62, "−2": 15.26}}, "rev-vdW-DF2": {"program": "VASP, shifted towards our DFT code", "charge": 1, "energy_eV": 3.01}, "agreement": {"on_the_sign": "they agree", "spread_eV": 1.16, "spread_as_percent_of_the_mean_size": 46}}, "explaining_quantities": {"about": "These are for the first supercell, and the charges that came out stable, except those whose energy is only an estimate. Each functional relaxes from the last one's structure, and stops once it's predicted to gain under 8 meV more (16 in r²SCAN, after its first step), so distances may be a few hundredths of an Å off its own minimum, or still the last one's. One k-point can split bonds that should be equal, by as much as 6% for a soft centre in a narrow gap, and so a splitting of that size doesn't show a real distortion. A guest's move off its site may be false too. Orbitals are Kohn–Sham ones at the supercell's one k-point, which misses the band edges, and count from that functional's own valence-band top with no correction for the cell's charge, so they aren't transition levels. The nearest atoms needn't all be bonded.", "host_band_edges_on_r²SCAN's_structure_with_the_mean_potentials_aligned": {"r²SCAN": {"valence_band_top_eV": 0.0, "conduction_band_bottom_eV": 4.67}, "HSE06": {"valence_band_top_eV": -0.74, "conduction_band_bottom_eV": 4.92}}, "host_static_permittivity_in_r²SCAN_principal_values": [12.8, 12.8, 12.8], "r²SCAN": {"moments_and_shares": "within VASP's atomic spheres", "by_charge": {"+5": {"nearest_atoms_Å": {"O": [1.88, 1.88, 1.9, 1.9, 1.9, 1.9]}, "largest_move_of_a_host_atom_Å": 0.54, "the_cell's_moment_μB": 3, "moment_on_the_guest_μB": 2.55, "highest_filled_orbital": {"eV": -0.18, "percent_on_the_guest": 0}, "lowest_empty_orbital": {"eV": 0.75, "percent_on_the_guest": 75}}, "+4": {"is_settled": false, "nearest_atoms_Å": {"O": [1.86, 1.86, 1.98, 1.99, 1.99, 1.99]}, "largest_move_of_a_host_atom_Å": 0.57, "the_cell's_moment_μB": 2, "moment_on_the_guest_μB": 1.87, "highest_filled_orbital": {"eV": 0.38, "percent_on_the_guest": 72}, "lowest_empty_orbital": {"eV": 1.37, "percent_on_the_guest": 79}}, "+3": {"nearest_atoms_Å": {"O": [1.85, 1.85, 1.92, 1.92]}, "largest_move_of_a_host_atom_Å": 0.45, "the_cell's_moment_μB": 5, "moment_on_the_guest_μB": 3.85, "highest_filled_orbital": {"eV": -0.07, "percent_on_the_guest": 22}, "lowest_empty_orbital": {"eV": 2.07, "percent_on_the_guest": 79}}, "+2": {"nearest_atoms_Å": {"O": [2.05, 2.05, 2.24, 2.24, 2.25, 2.25]}, "largest_move_of_a_host_atom_Å": 0.34, "the_cell's_moment_μB": 4, "moment_on_the_guest_μB": 3.5, "highest_filled_orbital": {"eV": 1.57, "percent_on_the_guest": 85}, "lowest_empty_orbital": {"eV": 2.69, "percent_on_the_guest": 84}}, "+1": {"no_atom_moved_in_this_functional": true, "nearest_atoms_Å": {"O": [2.25, 2.25, 2.25, 2.25, 2.26, 2.26], "Y": [2.78, 2.78, 2.78, 2.78, 2.78, 2.79]}, "largest_move_of_a_host_atom_Å": 0.12, "the_cell's_moment_μB": 3, "moment_on_the_guest_μB": 2.84, "highest_filled_orbital": {"eV": 2.61, "percent_on_the_guest": 82}, "lowest_empty_orbital": {"eV": 4.29, "percent_on_the_guest": 73}}, "0": {"nearest_atoms_Å": {"O": [2.3, 2.31, 2.32, 2.33, 2.34, 2.34], "Y": [2.71, 2.72, 2.72, 2.73, 2.73, 2.74]}, "largest_move_of_a_host_atom_Å": 0.06, "the_cell's_moment_μB": 2, "moment_on_the_guest_μB": 2.25, "highest_filled_orbital": {"eV": 3.47, "percent_on_the_guest": 71}, "lowest_empty_orbital": {"eV": 4.9, "percent_on_the_guest": 8}}, "-1": {"nearest_atoms_Å": {"O": [1.85, 1.86, 2.72], "Y": [2.41]}, "largest_move_of_a_host_atom_Å": 0.21, "the_cell's_moment_μB": 1, "moment_on_the_guest_μB": 1.63, "highest_filled_orbital": {"eV": 3.73, "percent_on_the_guest": 78}, "lowest_empty_orbital": {"eV": 4.88, "percent_on_the_guest": 58}}, "-3": {"is_settled": false, "nearest_atoms_Å": {"O": [1.9, 1.9], "Y": [2.37, 2.74]}, "largest_move_of_a_host_atom_Å": 0.25, "the_cell's_moment_μB": 1, "moment_on_the_guest_μB": 0.89, "highest_filled_orbital": {"eV": 4.01, "percent_on_the_guest": 72}, "lowest_empty_orbital": {"eV": 4.93, "percent_on_the_guest": 15}}}}, "HSE06": {"moments_and_shares": "Hirshfeld's and Voronoi's, in our DFT code", "by_charge": {"+3": {"nearest_atoms_Å": {"O": [1.85, 1.85, 1.91, 1.91]}, "largest_move_of_a_host_atom_Å": 0.45, "the_cell's_moment_μB": 5, "moment_on_the_guest_μB": 3.94, "highest_filled_orbital": {"eV": -0.12, "percent_on_the_guest": 0}, "lowest_empty_orbital": {"eV": 3.67, "percent_on_the_guest": 71}}, "+2": {"nearest_atoms_Å": {"O": [2.06, 2.06, 2.24, 2.24, 2.24, 2.24]}, "largest_move_of_a_host_atom_Å": 0.32, "the_cell's_moment_μB": 4, "moment_on_the_guest_μB": 3.52, "highest_filled_orbital": {"eV": 0.97, "percent_on_the_guest": 76}, "lowest_empty_orbital": {"eV": 4.6, "percent_on_the_guest": 68}}, "+1": {"nearest_atoms_Å": {"O": [2.27, 2.27, 2.27, 2.27, 2.27, 2.27], "Y": [2.77, 2.77, 2.77, 2.77, 2.77, 2.77]}, "largest_move_of_a_host_atom_Å": 0.1, "the_cell's_moment_μB": 3, "moment_on_the_guest_μB": 2.79, "highest_filled_orbital": {"eV": 2.44, "percent_on_the_guest": 80}, "lowest_empty_orbital": {"eV": 5.79, "percent_on_the_guest": 30}}, "0": {"nearest_atoms_Å": {"O": [2.31, 2.32, 2.33, 2.34, 2.34, 2.35], "Y": [2.72, 2.73, 2.73, 2.73, 2.74, 2.74]}, "largest_move_of_a_host_atom_Å": 0.07, "the_cell's_moment_μB": 2, "moment_on_the_guest_μB": 2.33, "highest_filled_orbital": {"eV": 4.26, "percent_on_the_guest": 52}, "lowest_empty_orbital": {"eV": 5.86, "percent_on_the_guest": 8}}, "-1": {"nearest_atoms_Å": {"O": [2.01, 2.01, 2.42, 2.42]}, "largest_move_of_a_host_atom_Å": 0.18, "the_cell's_moment_μB": 1, "moment_on_the_guest_μB": 2.21, "highest_filled_orbital": {"eV": 4.25, "percent_on_the_guest": 26}, "lowest_empty_orbital": {"eV": 5.98, "percent_on_the_guest": 4}}, "-2": {"nearest_atoms_Å": {"O": [1.79, 1.79], "Y": [2.35, 2.86]}, "largest_move_of_a_host_atom_Å": 0.41, "the_cell's_moment_μB": 2, "moment_on_the_guest_μB": 1.95, "highest_filled_orbital": {"eV": 4.53, "percent_on_the_guest": 23}, "lowest_empty_orbital": {"eV": 5.85, "percent_on_the_guest": 17}}}}, "DD-RSH-CAM": {"moments_and_shares": "Hirshfeld's and Voronoi's, in our DFT code", "by_charge": {"+5": {"nearest_atoms_Å": {"O": [1.93, 1.94, 1.95, 1.98, 2.18, 2.2]}, "largest_move_of_a_host_atom_Å": 0.58, "the_cell's_moment_μB": 7, "moment_on_the_guest_μB": 4.3, "highest_filled_orbital": {"eV": -0.2, "percent_on_the_guest": 0}, "lowest_empty_orbital": {"eV": 3.48, "percent_on_the_guest": 2}}, "+3": {"nearest_atoms_Å": {"O": [1.84, 1.84, 1.89, 1.89]}, "largest_move_of_a_host_atom_Å": 0.47, "the_cell's_moment_μB": 5, "moment_on_the_guest_μB": 4.21, "highest_filled_orbital": {"eV": -0.12, "percent_on_the_guest": 0}, "lowest_empty_orbital": {"eV": 6.47, "percent_on_the_guest": 61}}, "+2": {"nearest_atoms_Å": {"O": [2.06, 2.06, 2.23, 2.23, 2.23, 2.23]}, "largest_move_of_a_host_atom_Å": 0.32, "the_cell's_moment_μB": 4, "moment_on_the_guest_μB": 3.65, "highest_filled_orbital": {"eV": 0.66, "percent_on_the_guest": 71}, "lowest_empty_orbital": {"eV": 7.29, "percent_on_the_guest": 16}}, "+1": {"nearest_atoms_Å": {"O": [2.27, 2.27, 2.27, 2.27, 2.27, 2.27], "Y": [2.78, 2.78, 2.78, 2.78, 2.78, 2.78]}, "largest_move_of_a_host_atom_Å": 0.11, "the_cell's_moment_μB": 3, "moment_on_the_guest_μB": 2.89, "highest_filled_orbital": {"eV": 2.77, "percent_on_the_guest": 81}, "lowest_empty_orbital": {"eV": 7.37, "percent_on_the_guest": 2}}, "0": {"nearest_atoms_Å": {"O": [2.26, 2.26, 2.26, 2.4, 2.4, 2.4], "Y": [2.71, 2.71, 2.71, 2.78, 2.78, 2.78]}, "largest_move_of_a_host_atom_Å": 0.11, "the_cell's_moment_μB": 2, "moment_on_the_guest_μB": 2.69, "highest_filled_orbital": {"eV": 4.84, "percent_on_the_guest": 25}, "lowest_empty_orbital": {"eV": 7.37, "percent_on_the_guest": 4}}, "-1": {"nearest_atoms_Å": {"O": [2.04, 2.04, 2.37, 2.37]}, "largest_move_of_a_host_atom_Å": 0.16, "the_cell's_moment_μB": 1, "moment_on_the_guest_μB": 2.55, "highest_filled_orbital": {"eV": 4.98, "percent_on_the_guest": 20}, "lowest_empty_orbital": {"eV": 7.41, "percent_on_the_guest": 2}}, "-3": {"nearest_atoms_Å": {"O": [2.04, 2.04, 2.36], "Y": [2.59]}, "largest_move_of_a_host_atom_Å": 0.38, "the_cell's_moment_μB": 1, "moment_on_the_guest_μB": 2.74, "highest_filled_orbital": {"eV": 5.2, "percent_on_the_guest": 31}, "lowest_empty_orbital": {"eV": 7.44, "percent_on_the_guest": 1}}, "-4": {"nearest_atoms_Å": {"O": [2.04, 2.05, 2.36], "Y": [2.6]}, "largest_move_of_a_host_atom_Å": 0.4, "the_cell's_moment_μB": 4, "moment_on_the_guest_μB": 2.74, "highest_filled_orbital": {"eV": 5.18, "percent_on_the_guest": 29}, "lowest_empty_orbital": {"eV": 7.41, "percent_on_the_guest": 2}}}}}, "structure": {"host": {"relaxed_in": "r²SCAN", "relaxed_by": "our DFT code", "cell": {"a": 10.609}, "sites": [["Y", "8a", 0, 0, 0], ["Y", "24d", 0.2826, 0, 0.25], ["O", "48e", 0.0983, 0.1408, 0.6299]], "starting_structure": "a measured one from the Crystallography Open Database"}, "defect_in_r²SCAN": {"supercell_vectors_Å": [[0.0, 0.0, -10.609], [0.0, 10.609, 0.0], [10.609, 0.0, 0.0]], "the_16_nearest_atoms_from_the_guest_by_charge_Å": {"+5": [["O", -1.29, -0.75, -1.15], ["O", 1.29, 0.75, 1.15], ["O", -1.15, 1.29, 0.78], ["O", 1.15, -1.29, -0.78], ["O", 0.78, 1.16, -1.29], ["O", -0.78, -1.16, 1.29], ["Y", 2.92, 0.02, -0.28], ["Y", -2.92, -0.02, 0.28], ["Y", -0.03, 0.27, 2.92], ["Y", 0.03, -0.27, -2.92], ["Y", -0.27, -2.93, -0.02], ["Y", 0.27, 2.92, 0.02], ["O", -3.77, 1.14, -1.31], ["O", 3.77, -1.14, 1.31], ["O", -1.31, 3.78, -1.14], ["O", -1.14, 1.31, -3.78]], "+4, not settled": [["O", -1.28, -0.71, -1.14], ["O", 1.28, 0.71, 1.14], ["O", 0.88, 1.17, -1.33], ["O", -0.89, -1.18, 1.33], ["O", -1.18, 1.34, 0.9], ["O", 1.18, -1.34, -0.89], ["Y", 0.27, 2.86, 0.01], ["Y", -0.27, -2.86, -0.01], ["Y", 2.88, 0.01, -0.31], ["Y", -2.88, -0.01, 0.31], ["Y", -0.06, 0.26, 2.89], ["Y", 0.06, -0.27, -2.89], ["O", -3.76, 1.15, -1.3], ["O", 3.76, -1.15, 1.3], ["O", -1.14, 1.31, -3.76], ["O", 1.14, -1.32, 3.76]], "+3": [["O", 0.99, 1.09, -1.12], ["O", -0.99, -1.09, -1.12], ["O", -1.23, 1.11, 0.96], ["O", 1.23, -1.12, 0.97], ["O", 1.4, 1.56, 1.73], ["O", -1.41, -1.56, 1.74], ["Y", -0.01, 0.0, 2.75], ["Y", 2.87, 0.38, 0.28], ["Y", -2.87, -0.38, 0.28], ["Y", 0.1, 2.9, 0.31], ["Y", -0.12, -2.9, 0.31], ["Y", -0.01, 0.0, -2.98], ["O", 3.83, -1.28, -0.77], ["O", 1.32, -3.7, -1.23], ["O", -1.34, 3.7, -1.22], ["O", -3.84, 1.28, -0.77]], "+2": [["O", -1.39, -0.92, -1.19], ["O", 1.39, 0.92, 1.19], ["O", 1.08, 1.25, -1.52], ["O", -1.08, -1.25, 1.52], ["O", -1.28, 1.5, 1.08], ["O", 1.28, -1.5, -1.08], ["Y", -0.3, -2.78, 0.0], ["Y", 0.3, 2.78, 0.0], ["Y", 2.83, 0.0, -0.35], ["Y", -0.06, 0.31, 2.84], ["Y", 0.06, -0.31, -2.84], ["Y", -2.83, 0.0, 0.35], ["O", -3.73, 1.16, -1.28], ["O", 3.73, -1.16, 1.29], ["O", -1.15, 1.3, -3.73], ["O", 1.15, -1.3, 3.73]], "+1": [["O", -1.09, -1.26, 1.52], ["O", -1.26, 1.52, 1.09], ["O", 1.26, -1.52, -1.09], ["O", 1.09, 1.26, -1.52], ["O", -1.52, -1.1, -1.26], ["O", 1.52, 1.1, 1.26], ["Y", -0.01, 0.33, 2.76], ["Y", -2.76, -0.01, 0.33], ["Y", 0.01, -0.33, -2.76], ["Y", 2.76, 0.01, -0.33], ["Y", -0.33, -2.76, -0.01], ["Y", 0.33, 2.77, 0.01], ["O", 3.72, -1.16, 1.29], ["O", -3.72, 1.16, -1.29], ["O", 1.29, -3.72, 1.16], ["O", 1.16, -1.29, 3.72]], "0": [["O", 1.54, -1.17, 1.24], ["O", 1.24, 1.56, -1.18], ["O", -1.19, 1.25, 1.55], ["O", 1.15, -1.26, -1.58], ["O", -1.59, 1.16, -1.27], ["O", -1.28, -1.58, 1.16], ["Y", 2.69, 0.01, -0.34], ["Y", -0.01, -0.33, 2.7], ["Y", -0.35, 2.7, 0.0], ["Y", 0.3, -2.71, -0.02], ["Y", -0.03, 0.31, -2.71], ["Y", -2.72, -0.02, 0.31], ["O", 3.7, 1.16, 1.27], ["O", 1.14, 1.28, 3.71], ["O", 1.26, 3.72, 1.15], ["O", -1.31, -3.73, -1.18]], "-1": [["O", 0.59, 1.17, 1.31], ["O", 0.59, -1.19, -1.3], ["Y", 2.41, -0.03, 0.02], ["O", -1.84, 1.54, -1.29], ["Y", -0.73, 0.02, -2.67], ["O", -1.86, -1.59, 1.32], ["Y", -0.72, -0.07, 2.69], ["Y", -0.74, 2.69, 0.32], ["Y", -0.73, -2.72, -0.29], ["Y", -3.02, -0.02, 0.02], ["O", -2.24, 1.36, 1.64], ["O", -2.24, -1.4, -1.61], ["O", 3.17, 1.37, -1.65], ["O", 3.18, -1.41, 1.68], ["Y", 1.91, 2.31, 2.69], ["Y", 1.91, -2.35, -2.67]], "-3, not settled": [["O", 0.58, 1.19, 1.36], ["O", 0.59, -1.2, -1.35], ["Y", 2.37, 0.0, 0.0], ["Y", -0.76, 0.02, -2.64], ["Y", -0.77, -0.05, 2.64], ["Y", -0.74, 2.65, 0.33], ["O", -1.89, 1.57, -1.29], ["Y", -0.75, -2.66, -0.3], ["O", -1.91, -1.61, 1.33], ["Y", -2.98, -0.03, 0.02], ["O", -2.31, -1.41, -1.66], ["O", -2.31, 1.39, 1.69], ["O", 3.16, -1.38, 1.67], ["O", 3.17, 1.38, -1.67], ["O", 3.5, 1.54, 1.29], ["Y", 1.88, 2.34, 2.7]]}}}, "notes": {"on all the methods": ["Charges from +6 to −4 were calculated, in a supercell of 80 atoms whose images lie 10.6 Å apart. There, at one mean-value k-point, away from Γ, VASP relaxed 197 defect structures with PBEsol, and then, with r²SCAN, the best at each charge that the defect held. A relaxation stops, often at its first step in the second functional, once it is predicted to gain under 4 meV more in the first or 8 meV in the second (16 after its first step), and that gain is counted. One that runs out of steps may have up to 50 meV left. The size correction (after Kumagai and Oba) uses a static permittivity of 12.8. Of the structures in PBEsol, 112 began from random places, at charges of +5, +4, +3, +2, +1, 0, −1, −2, −3 and −4. Where PBEsol left other forms near the best there, the lowest few were relaxed in r²SCAN too. Last, nine in PBEsol began from the best structure of a nearby charge. That stage, with its finds carried to nearby charges, lowered the first supercell's own state by 0.36 eV at +3 and 0.13 eV at 0. Its best at +6 was so far from stable in PBEsol that it was taken no further.", "With r²SCAN, VASP also ran the states that are stable or nearly so in a larger supercell, of 160 atoms whose images lie 15.0 Å apart, but not every run there finished and came to rest. So they all keep the first cell's energies.", "Only its likeliest places and some random ones were calculated, so a lower one may have been missed.", "A guest that takes a host atom's site, and leaves that atom between the others, can count as this defect too, but the search often misses such forms. The values aren't compared with those of the two as separate defects, which may cost less.", "Only the nearest neighbours are listed, so longer bonds may be left out.", "Every value leaves out spin–orbit coupling, which in r²SCAN hardly changes the host's gap.", "The host was relaxed with its symmetry kept. On a coarser k-mesh that both codes took, VASP's gap with the supercell's PAW files differs from our DFT code's in HSE06 by −0.007 eV (−0.1%), and in DD-RSH-CAM by −0.018 eV (−0.3%).", "DD-RSH-CAM's share of exact exchange comes from the electronic permittivity in r²SCAN, and wasn't made self-consistent. Fitted to the screening in the random-phase approximation on r²SCAN's bands, its inverse range is 1.37 Å⁻¹.", "The search can still miss a lower structure. In 91 settled defects of a random sample, twelve further random starting structures at each charge that they held lowered the least energy at some Fermi level by over 0.1 eV in 11, in r²SCAN's first supercell. The median of those falls was 0.4 eV (17% of the gap), and the largest 1.9 eV. Counting unstable charges too, 27 of 424 states fell by over 0.1 eV. This record's values include no such further random structures.", "At a charge of +3 and 0, the stage with random starts replaced the search's earlier state, for a gain of under 0.5 eV. That earlier state didn't go on to any larger supercell or hybrid, where it could be the lower. ", "To scale any error here, 0.1 eV is 1.8% of this crystal's gap in HSE06. The tests and other runs of ours that the methods' notes cite mostly used earlier builds of the programs."], "on r²SCAN": ["Aligned by the mean electrostatic potential, HSE06's valence-band top lies 0.74 eV below r²SCAN's, and its conduction-band bottom 0.24 eV above r²SCAN's, whose gap is 4.67 eV with the supercell's settings. Unless it is said below, a deep level stays put while those edges move, so its depth changes by that edge's shift.", "The level (−1/−3) takes more than one electron at once, but there the charge −2 lies 0.02 eV higher, so near that a negative U isn't shown.", "At a charge of +2, with four unpaired electrons and 88% of the atoms' spin on one Fe, it has 6 O at 2.05 to 2.25 Å. At a charge of +1, with three unpaired electrons and 89% of the atoms' spin on one Fe, it has 6 O at 2.25 Å. At a charge of +3, with five unpaired electrons and 80% of the atoms' spin on one Fe, it has 4 O at 1.85 to 1.92 Å. At a charge of +4, with two unpaired electrons and 86% of the atoms' spin on one Fe, it has 6 O at 1.86 to 1.99 Å. At a charge of 0, with two unpaired electrons and 85% of the atoms' spin on one Fe, it has 6 O at 2.30 to 2.34 Å and 6 Y at 2.71 to 2.74 Å.", "At a charge of −2 it or the atoms near it can rearrange, but the best such structure that was found misses being stable by 0.02 eV where it comes nearest: it has 2 O at 1.88 Å.", "Of that relaxation, 0.35 eV is the correction for the cell's size, mostly for the ions' polarisation beyond it. The motion and its forces are only those within the cell. By the forces that set off that motion, the phonons' mean energy is 53 meV, and so the Huang–Rhys factor is 18. That makes the band 0.53 eV wide at half its height in the cold, and 0.60 eV at 300 K. The two states' parabolas cross 1.0 eV up, which is the classical barrier to capture without light. Any error in HSE06's gap passes into these energies. Stiff modes rule the phonons' mean energy, so the Huang–Rhys factor is a lower bound. This isn't the light of a transition within Fe's own d or f shells, which wasn't calculated. The hole is taken from its band's edge, though by this method it first traps itself in this crystal, by 0.51 eV, which would lower the zero-phonon line by as much. In our tests of an earlier version of this method in GaN, emission peaks were 0.15 to 0.9 eV too low, or 4 to 26% of its gap.", "Where Fe has a partly filled d or f shell, its levels are less sure, since r²SCAN misplaces such a shell. The spin isn't settled, since with four unpaired electrons the charge of +4 lies only about 0.01 eV higher than with two; and with three unpaired electrons the charge of −3 lies only about 0.03 eV higher than with one. That near the valence-band top, and at so high a charge, (+5/+4) may not lie in the gap at all, given the error of the correction for the cell's size. That near the conduction-band bottom, and at so high a charge, (−1/−3) may not lie in the gap at all, given the error of the correction for the cell's size. At a charge of +5 the correction for the cell's size is 3.7 eV. It takes the charge as a point, and hasn't been tested here at so high a charge, so what rests on that state is less sure than usual.", "With the Fermi level less than 1.68 eV above the valence-band top its energy is below zero, so it would form until it had pushed the Fermi level back.", "At a charge of −4, where it isn't stable, the last carriers may be the band's own, which only so small a cell holds near the defect. The size correction reaches 3.7 eV, so the energy at a charge of +5, +4 and +3 is less sure. The level (+5/+4) lies inside r²SCAN's own valence band, and would leave the gap if it moved with that edge to HSE06's. The level (+4/+3) lies inside r²SCAN's own valence band, and would leave the gap if it moved with that edge to HSE06's. The level (−1/−3) lies inside r²SCAN's own conduction band, and would leave the gap if it moved with that edge to HSE06's. By this method, the last hole at a charge of +5 and +4 is bound hardly more deeply, if at all, than one that traps itself in the perfect crystal, which gains 0.51 eV with its self-interaction avoided. So it may belong or pass to the host, and those charges may not be stable. By this method, the last electron at a charge of −1 and −3 is bound hardly more deeply, if at all, than one that traps itself in the perfect crystal, which gains perhaps 0.41 eV with its self-interaction avoided. So it may belong or pass to the host, and those charges may not be stable. The charge +4 is stable by only 0.08 eV, which is within this method's error, so it may not be stable at all. Its structure at a charge of +5, −1 and −3 isn't described here, and may differ by bonds that are broken or made. HSE06 often makes so wide a gap too narrow, by a few tenths of an eV or, in the widest, by over 2 eV, so levels may lie further from one edge or both than is given, and one just inside the true gap may be missed. The edges' error also passes into the formation energies of charged states, and of those with a shallow or localised carrier.", "The chemical potentials rest on energies at 0 K in r²SCAN, by our DFT code, of the elements, the host and any competing phases, each relaxed within its symmetry and searched for lower magnetic states in small cells. Those phases were picked from lists of known and predicted crystals by earlier calculations and learned potentials' estimates, so one may have been missed. Unmeasured cells that seem to be only the host with a little of the guest weren't counted."], "on HSE06": ["Our DFT code then relaxed the perfect cell and 23 of the defect's structures in HSE06, on the same lattice. The perfect cell's atoms hardly moved. The valence-band top and the gap of 5.65 eV are HSE06's by our DFT code for the crystal's own cell, whose atoms were relaxed likewise, but on a k-mesh and with its symmetry kept. That hardly changed the gap.", "At each structure's end our DFT code searched for a lower electronic state, with the net spin free. The atoms were held in that search, so it can miss a state that is lower only once they have moved. At a charge of −2 the state that counts is that search's, with two unpaired electrons, and lies 0.11 eV below the state with four unpaired electrons from which the search began, which is part of its gain on relaxing.", "At a charge of +5 the defect was also relaxed from the structure and spin that it has in DD-RSH-CAM, which gave no clearly lower state that it holds tightly. At a charge of −4 the defect was also relaxed from the structure and spin that it has in DD-RSH-CAM, which gave the state that counts, whose gain on relaxing is from there. At a charge of −3 the defect was also relaxed from the structure and spin that it has in DD-RSH-CAM, which gave the state that counts, whose gain on relaxing is from there. At a charge of −1 the defect was also relaxed from the structure and spin that it has in DD-RSH-CAM, which gave the state that counts, whose gain on relaxing is from there.", "At a charge of +2, with four unpaired electrons and 88% of the atoms' spin on one Fe, it has 6 O at 2.06 to 2.24 Å. At a charge of +3, with five unpaired electrons and 79% of the atoms' spin on one Fe, it has 4 O at 1.85 to 1.91 Å. At a charge of +1, with three unpaired electrons and 93% of the atoms' spin on one Fe, it has 6 O at 2.27 Å and 1 Y at 2.77 Å. At a charge of 0, with two unpaired electrons and 84% of the atoms' spin on one Fe, it has 6 O at 2.31 to 2.35 Å and 6 Y at 2.73 Å. At a charge of −1, with one unpaired electron and 63% of the atoms' spin on one Fe, it has 4 O at 2.01 to 2.42 Å.", "The defect's own relaxation in HSE06 gained 0.05 eV at +5, 0.04 eV at +4, 0.01 eV at +3, 0.01 eV at +2, 0.01 eV at +1, 0.01 eV at 0, 0.05 eV at −1, 0.13 eV at −2, 0.04 eV at −3 and 0.04 eV at −4.", "Of that relaxation, 0.36 eV is the correction for the cell's size, mostly for the ions' polarisation beyond it. The motion and its forces are only those within the cell. By the forces that set off that motion, the phonons' mean energy is 56 meV, and so the Huang–Rhys factor is 21. That makes the band 0.59 eV wide at half its height in the cold, and 0.67 eV at 300 K. The two states' parabolas cross 0.85 eV up, which is the classical barrier to capture without light. Any error in HSE06's gap passes into these energies. Stiff modes rule the phonons' mean energy, so the Huang–Rhys factor is a lower bound. This isn't the light of a transition within Fe's own d or f shells, which wasn't calculated. This hybrid's light, as it's calculated here, wasn't checked against measurement.", "Where Fe has a partly filled d or f shell, its levels are less sure, since its starting structures and spins come from semilocal functionals, and a hybrid too can misplace such a shell. That near the conduction-band bottom, and at so high a charge, (−1/−2) may not lie in the gap at all, given the error of the correction for the cell's size.", "In the study in r²SCAN, the last electron at a charge of −1 and −2 is bound hardly more deeply, if at all, than one that traps itself in the perfect crystal, which gains perhaps 0.41 eV with its self-interaction avoided. So it may belong or pass to the host, and those charges may not be stable. HSE06 often makes so wide a gap too narrow, by a few tenths of an eV or, in the widest, by over 2 eV, so levels may lie further from one edge or both than is given, and one just inside the true gap may be missed."], "on DD-RSH-CAM": ["Our DFT code then relaxed the perfect cell and 22 of the defect's structures in DD-RSH-CAM, on the same lattice. The perfect cell's atoms moved by up to 0.01 Å, which gained 0.03 eV, and the defect's structures were given the same moves beforehand. The valence-band top and the gap of 7.08 eV are DD-RSH-CAM's by our DFT code for the crystal's own cell, whose atoms were relaxed likewise, but on a k-mesh and with its symmetry kept. That hardly changed the gap. DD-RSH-CAM's share of exact exchange falls from 100% at short range to 27% at long range, which is the inverse of the crystal's electronic permittivity, and is half way between at 0.3 Å.", "At each structure's end our DFT code searched for a lower electronic state, with the net spin free. The atoms were held in that search, so it can miss a state that is lower only once they have moved. At a charge of +5 the state that counts is that search's, with seven unpaired electrons, and lies 0.04 eV below the state with three unpaired electrons from which the search began, which is part of its gain on relaxing. At a charge of −2 the state that counts is that search's, with two unpaired electrons, and lies 0.38 eV below the state with four unpaired electrons from which the search began, which is part of its gain on relaxing. At a charge of −3 the state that counts is that search's, with one unpaired electron, and lies 0.25 eV below the state with one unpaired electron from which the search began, which is part of its gain on relaxing. At a charge of −4 the state that counts is that search's, with four unpaired electrons, and lies 0.25 eV below the state with two unpaired electrons from which the search began, which is part of its gain on relaxing.", "At a charge of +5 the defect was also relaxed from the structure and spin that it has in HSE06, which gave no clearly lower state that it holds tightly. At a charge of −3 the defect was also relaxed from the structure and spin that it has in HSE06, which gave no clearly lower state that it holds tightly. At a charge of −1 the defect was also relaxed from the structure and spin that it has in HSE06, which gave no clearly lower state that it holds tightly.", "As the Fermi level rises through the gap, the defect's charge goes from +5 to +3, then +2, then +1, then 0, then −1, then −3, then −4. (+5/+3) lies 0.38 eV above the valence-band top and 6.70 eV below the conduction-band bottom. It takes more than one electron at once (negative U), and there the charge +4 lies 0.22 eV higher. (+3/+2) lies 3.18 eV above the valence-band top and 3.90 eV below the conduction-band bottom. (+2/+1) lies 5.12 eV above the valence-band top and 1.96 eV below the conduction-band bottom. (+1/0) lies 6.14 eV above the valence-band top and 0.94 eV below the conduction-band bottom. (0/−1) lies 6.66 eV above the valence-band top and 0.43 eV below the conduction-band bottom. (−1/−3) lies 6.90 eV above the valence-band top and 0.18 eV below the conduction-band bottom. It takes more than one electron at once (negative U), and there the charge −2 lies 0.14 eV higher. (−3/−4) lies 6.98 eV above the valence-band top and 0.10 eV below the conduction-band bottom.", "That puts (+5/+4) 5.48 eV, (+4/+3) 5.33 eV, (+3/+2) 3.59 eV, (+2/+1) 2.78 eV, (+1/0) 1.12 eV, (0/−1) 0.41 eV and (−1/−3) 0.00 eV below HSE06's conduction-band bottom.", "At a charge of +2, with four unpaired electrons and 91% of the atoms' spin on one Fe, it has 6 O at 2.06 to 2.23 Å. At a charge of +3, with five unpaired electrons and 84% of the atoms' spin on one Fe, it has 4 O at 1.84 to 1.89 Å. At a charge of +1, with three unpaired electrons and 93% of the atoms' spin on one Fe, it has 6 O at 2.27 Å. At a charge of 0, with two unpaired electrons and 77% of the atoms' spin on one Fe, it has 6 O at 2.26 to 2.40 Å and 3 Y at 2.71 Å. At a charge of +5, with seven unpaired electrons and 61% of the atoms' spin on one Fe, it has 6 O at 1.93 to 2.20 Å.", "The defect's own relaxation in DD-RSH-CAM gained 0.71 eV at +5, 0.11 eV at +4, 0.06 eV at +3, 0.03 eV at +2, 0.02 eV at +1, 0.32 eV at 0, 0.40 eV at −1, 0.45 eV at −2, 0.77 eV at −3 and 0.80 eV at −4.", "At a charge of +3 the defect can capture an electron from the conduction-band bottom, which frees 3.90 eV. The atoms then rearrange, by 27.7 amu^½ Å in mass-weighted distance, and give 1.47 eV to phonons, so the emission peaks at 2.44 eV. Of that relaxation, 0.42 eV is the correction for the cell's size, mostly for the ions' polarisation beyond it. The motion and its forces are only those within the cell. An atom moves by 1.5 Å or more, even to the nearest copy of the final structure. Any error in DD-RSH-CAM's gap passes into these energies. One pair of parabolas doesn't describe so long a move, so the phonons' energy, the Huang–Rhys factor and the barrier can't be trusted. This isn't the light of a transition within Fe's own d or f shells, which wasn't calculated. This hybrid's light, as it's calculated here, wasn't checked against measurement.", "Where Fe has a partly filled d or f shell, its levels are less sure, since its starting structures and spins come from semilocal functionals, and a hybrid too can misplace such a shell. That near the conduction-band bottom, and at so high a charge, (−1/−3) and (−3/−4) may not lie in the gap at all, given the error of the correction for the cell's size. At a charge of +5 the correction for the cell's size is 3.5 eV. It takes the charge as a point, and hasn't been tested here at so high a charge, so what rests on that state is less sure than usual.", "In the study in r²SCAN, the last hole at a charge of +5 is bound hardly more deeply, if at all, than one that traps itself in the perfect crystal, which gains 0.51 eV with its self-interaction avoided. So it may belong or pass to the host, and that charge may not be stable. In the study in r²SCAN, the last electron at a charge of −1, −3 and −4 is bound hardly more deeply, if at all, than one that traps itself in the perfect crystal, which gains perhaps 0.41 eV with its self-interaction avoided. So it may belong or pass to the host, and those charges may not be stable. In our tests on oxides of Zn, Cd or main-group metals, DD-RSH-CAM's gap was usually wider than the measured one, in nine of them by 0.7 eV on average. So this gap may be too wide, and levels may lie nearer one edge or both than is given.", "The search can miss holes that are trapped on separate anions, and the hybrid was given a further start for them only where its notes say so, on one choice of atoms. So a state with several holes may lie lower than any here, by some tenths of an eV or more, which would move or add levels on the valence band's side."]}, "run_times": ["HSE06 single point, with a search for lower states, in our DFT code, 2 runs (80 to 81 atoms): 388 to 1,621 s each on 8 vCPUs (AMD EPYC).", "HSE06 relaxation, with a search for lower states, in our DFT code, 25 runs (80 to 81 atoms): 232 to 9,042 s each on 8 vCPUs (AMD EPYC, Intel Xeon).", "HSE06 band edges of the host in our DFT code (40 atoms): 54 s on 16 vCPUs (AMD EPYC).", "HSE06 relaxation of the host's own cell in our DFT code (40 atoms): 318 s on 8 vCPUs (Intel Xeon).", "HSE06 band edges of the host in our DFT code (40 atoms): 151 s on 8 vCPUs (Intel Xeon).", "DD-RSH-CAM single point, with a search for lower states, in our DFT code, 2 runs (80 to 81 atoms): 528 to 3,328 s each on 8 vCPUs (AMD EPYC, Intel Xeon).", "DD-RSH-CAM relaxation, with a search for lower states, in our DFT code, 24 runs (80 to 81 atoms): 414 to 31,709 s each on 8 vCPUs (AMD EPYC, Intel Xeon).", "DD-RSH-CAM band edges of the host in our DFT code (40 atoms): 93 s on 16 vCPUs (AMD EPYC).", "DD-RSH-CAM relaxation of the host's own cell in our DFT code (40 atoms): 278 s on 8 vCPUs (AMD EPYC).", "DD-RSH-CAM band edges of the host in our DFT code (40 atoms): 675 s on 8 vCPUs (Intel Xeon).", "HSE06 single point of a reference in our DFT code (1 atoms): 72 s on 8 vCPUs (AMD EPYC).", "r²SCAN single point, with a search for lower states, in our DFT code, 9 runs (80 to 81 atoms): 51 to 518 s each on 8 vCPUs (AMD EPYC, Intel Xeon).", "r²SCAN single point of a reference in our DFT code (1 atoms): 8 s on 8 vCPUs (AMD EPYC).", "G₀W₀ of the host in our DFT code (40 atoms): 73 s on 16 vCPUs (Intel Xeon).", "G₀W₀ of a doped supercell in our DFT code (81 atoms): 202 s on 16 vCPUs (AMD EPYC)."]}